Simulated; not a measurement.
{"fragment": "cyclo[CCCH2CHCHCHCHCH]", "formula": "C8H7", "face": "IrSi(011)", "about": "Part of a network of reactions for the thermal atomic layer deposition of IrSi on itself. The slab was cut from the crystal at rev-vdW-DF2's lattice (a = 5.556, b = 3.295, c = 6.265 Å), and is 7.4 Å thick, with its lowest 50% of atoms held and Si outermost. In rev-vdW-DF2 it had the lowest surface energy, by only 1 to 3%, of 38 endings of 9 low-index faces that aren't polar, each in its smallest cell, at chemical potentials midway between those of the film's equilibria with its two neighbouring solids. In rev-vdW-DF2's tests of this slab with Cl, CO and an adatom, a finer k-mesh than the energies' moved an energy of adsorption by up to 0.03 eV (1.6%), and more held layers by 0.07 eV (4.1%), where the percentages are of those energies' mean size.", "method": "Plane-wave PAW DFT. rev-vdW-DF2 made the structures and vibrations, from starts that learned potentials proposed, and r²SCAN+rVV10, optB88-vdW and RPBE are single points on those structures. optB88-vdW is close kin to rev-vdW-DF2, so their agreement shows little, and RPBE has no dispersion, so it binds large fragments too weakly. A star marks what is adsorbed. Each fragment is alone in its cell on a clean face, where a film that grows is crowded and rough. Energies are electronic, with no zero-point energy unless they say so. The slab is Ir48Si48, with its lowest 48 atoms held, in a cell of 1.57 nm² by 25 Å, with a dipole correction. Its k-mesh is 2×2 shifted for structures and 2×2 shifted for energies, which are extrapolated from a Gaussian smearing of 0.2 eV. Each energy had a search for lower electronic states. rev-vdW-DF2's also tested for a magnet, and the other methods have spin only where it found one. Free molecules and solids were relaxed in rev-vdW-DF2 too, in cells and meshes of their own, and each method has one cutoff for them and the slab. Atoms count as bonded within 1.22 times the sum of their covalent radii plus 0.1 Å, and hollows of different stacking aren't told apart. Wavenumbers are with the slab held still, so by the reduced mass the stretch of a bond to one of its atoms is too low, by up to about half where that atom is much the lighter.", "search": "The learned potential PET-MAD relaxed 112 starts, which were made by docking it at random sites. It then tried 96 changes to the lowest. Another learned potential relaxed 144 more starts. DFT relaxed 5 of the proposed structures.", "known_errors": ["Against 9 binding energies of H, O and small molecules on Ru, Rh and Ir, derived from measurements, the mean absolute error was 0.33 eV (29% of the mean size) in rev-vdW-DF2, 0.49 (43%) in r²SCAN+rVV10, 0.33 (29%) in optB88-vdW and 0.29 (25%) in RPBE. In rev-vdW-DF2, all of them were too strong. RPBE's error is mostly that of NH₃ and two alkanes, which it binds too weakly or not at all. In rev-vdW-DF2, 7 differences between them of over 0.2 eV (0.61 on average) were 25% off, and 100% had the right sign. So rev-vdW-DF2 missed our pass mark (0.2 eV and 25%, with differences under 50% off and 85% right in sign). Trends between faces are barely tested. No measured case had a halogen, a precursor or a large ligand, or was on Mo or a compound.", "A random 75 early fragments were searched again, about three times as hard and from another seed. In rev-vdW-DF2 that found a state over 0.1 eV lower (3% of a mean formation energy) in 6 of them, by at most 0.8 eV. The larger ones among them had had about 50 to 65 starts on PET-MAD, where later ones have 112."], "first_starts_that_became_something_else_on_PET-MAD": {"cyclo[CCCH2CHCCHCHCH]* + H*": 2, "[C]1[CH2][CH][CH]2[CH][CH][CH][C]12*": 2, "[C]1[C][CH]2[CH][CH][CH][CH]2[CH2]1*": 2, "[C]1[CH][CH][CH]2[CH][CH][CH2][C]12*": 1, "others": 1}, "formation_energy_eV": {"reaction": "8 CH4(g) → cyclo[CCCH2CHCHCHCHCH]* + 12.5 H2(g)", "rev-vdW-DF2": 8.8, "r²SCAN+rVV10": 9.82, "optB88-vdW": 8.76, "RPBE": 11.29, "range": "2.53 eV, 26% of their mean size (1.06 eV without RPBE)", "signs": "agree"}, "in_rev-vdW-DF2": {"bonded": "C to 2 Ir; C to 1 Ir and 1 Si; C to 1 Si", "bonds_to_the_slab_Å": {"C1–Ir(s)": [2.06, 2.5], "C2–Si(s)": [1.92], "C2–Ir(s)": [2.27], "C6–Si(s)": [1.96]}, "own_bonds_Å": {"C1–C2": 1.4, "C2–C3": 1.54, "C3–C6": 1.54, "C6–C8": 1.48, "C8–C10": 1.37, "C10–C12": 1.44, "C1–C14": 1.47, "C12–C14": 1.37}, "bader_charge_e": -1.27, "bader_charges_e": {"C1": -0.17, "C2": -0.67, "C3": 0.05, "C6": -0.53, "C8": -0.05, "C10": -0.02, "C12": -0.01, "C14": -0.05}, "work_function_eV": {"clean": 4.95, "with_it": 4.45}, "d_band_centre_of_the_bonded_atoms_when_clean_eV": -2.11, "largest_move_of_a_slab_atom_Å": 0.29, "poses_and_their_eV_above_it_on_the_structures_mesh": [["C to 2 Ir; C to 1 Ir and 1 Si; C to 1 Si", 0.0], ["C to 1 Ir and 1 Si; C to 2 Ir; C to 1 Ir (×2); C to 1 Si", 0.22], ["C to 1 Si (×2); C to 1 Ir and 1 Si", 0.32], ["C to 1 Ir; C to 1 Si (×2)", 0.32], ["C to 1 Si (×2); C to 1 Ir", 0.45]], "structure_Å": "C1 0.00 0.00 1.20; C2 -1.32 0.47 1.25; C3 -1.74 1.46 2.35; H4 -2.84 1.40 2.48; H5 -1.28 1.13 3.30; C6 -1.40 2.93 2.09; H7 -2.12 3.59 2.60; C8 -0.03 3.41 2.35; H9 0.03 4.51 2.40; C10 1.15 2.77 2.59; H11 1.99 3.44 2.82; C12 1.49 1.38 2.79; H13 2.34 1.24 3.46; C14 0.99 0.23 2.25; H15 1.45 -0.70 2.62; Ir(s) -0.84 1.18 -0.84; Ir(s) 1.11 -0.80 -0.33; Si(s) -2.74 -0.09 0.10; Si(s) -1.56 3.32 0.17"}, "run_times": ["a search for a fragment's poses with the learned potential PET-MAD (111 atoms): 938 s on 16 vCPUs (AMD EPYC).", "relaxations with a learned potential, and not DFT (111 atoms): 27 s on one shared H100.", "rev-vdW-DF2 relaxation of a slab, 6 runs (96 to 111 atoms): 55 to 329 s each on 16 vCPUs (AMD EPYC, Intel Xeon).", "rev-vdW-DF2 single point on a slab, with a search for lower electronic states, 3 runs (96 to 111 atoms): 29 to 272 s each on 16 vCPUs (AMD EPYC).", "r²SCAN+rVV10 single point on a slab, with a search for lower electronic states, 2 runs (96 to 111 atoms): 116 to 194 s each on 16 vCPUs (AMD EPYC, Intel Xeon).", "optB88-vdW single point on a slab, with a search for lower electronic states, 2 runs (96 to 111 atoms): 31 to 66 s each on 16 vCPUs (AMD EPYC, Intel Xeon).", "RPBE single point on a slab, with a search for lower electronic states, 2 runs (96 to 111 atoms): 21 to 29 s each on 16 vCPUs (AMD EPYC).", "rev-vdW-DF2 force constants of an adsorbate by finite differences in the DFT code, 3 runs (111 atoms): 574 to 641 s each on 16 vCPUs (AMD EPYC)."]}